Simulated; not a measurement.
{"formula": "K2CaCdBi2", "space_group": "Ibam", "property": "Bader charges", "method": {"name": "r²SCAN+rVV10, with Bader's analysis of the density", "program": "our DFT code", "known_error": "In our tests on over 100 crystals, our DFT code's and VASP's mean charges of an element differed by 0.01 e in the median, and by about 0.3 e at most, in perchlorates, where our DFT code's match a calculation with all the electrons."}, "notes": ["A Bader charge is not an oxidation state: in a salt it's usually smaller, and in an alloy it also counts how the atoms share the space.", "Our own script averages the atoms' charges, and gives any maximum of the density on a bond between two like atoms of a non-metal or metalloid to those atoms.", "The values leave out spin–orbit coupling.", "The remaining notes are on the crystal's structure and ground state.", "The ground state's two gaps alone don't show whether spin–orbit coupling has inverted the bands.", "Without spin–orbit coupling, the gap in r²SCAN+rVV10 of a compound of Pb, Bi or Po can be far wider than the real one, as it is in PbTe and Bi₂Te₃.", "With spin–orbit coupling a gap in r²SCAN+rVV10 is usually too narrow, unless the bands are inverted, so it needn't be nearer the real one than the gap without."], "values": {"mean_charges_e": {"K": 0.75, "Ca": 1.33, "Cd": 0.14, "Bi": -1.49}, "mean_basin_volumes_Å3": {"K": 25.6, "Ca": 16.6, "Cd": 27.2, "Bi": 61.4}}, "structure": {"cell": {"a": 7.149, "b": 16.673, "c": 7.306}, "sites": [["K", "8j", 0.2309, 0.3244, 0], ["Ca", "4a", 0, 0, 0.25], ["Cd", "4b", 0.5, 0, 0.25], ["Bi", "8j", 0.238, 0.6066, 0]], "relaxed_in": "r²SCAN+rVV10", "starting_structure": "a calculated one from the Alexandria database"}, "ground_state": {"method": "r²SCAN+rVV10", "program": "our DFT code", "energy_above_hull_meV_per_atom": 2, "magnetic_order": "none"}, "run_times": {"this_property": ["Our DFT code, r²SCAN+rVV10 single point with Bader charges (12 atoms, 96 k-points): 89 s on 4 vCPUs (Intel Xeon)."]}}